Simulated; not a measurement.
{"formula": "HfZn2", "space_group": "P6_3/mmc", "property": "orbital make-up of the electronic states", "method": {"name": "r²SCAN, with Löwdin's projections of the states", "program": "our DFT code", "known_error": "In our tests on 61 crystals, our DFT code and VASP agreed within 0.05 eV on a centre and 1 point on a share nine times in ten, but another choice of orbitals often changes a share by 10 to 60% of itself, and typically moves a centre by 0.1 eV, or by 0.3 for an early metal's d and 0.7 for a metal's p."}, "notes": ["Our DFT code projects the states on free atoms' orbitals, made orthogonal by Löwdin's method, and our own script averages over energy, so counts and shares are approximate.", "A shell's centre is the mean energy of the middle 80% of its filled states, over all its element's atoms, and its marks are the means around their 10% and 90% points. Its count includes its share of the bonds, so a formally empty shell has one too.", "In our tests against measurement (in arXiv:1505.05245 and arXiv:2007.11150), r²SCAN put the d states of Zn and Cd 1.6 to 3.2 eV too high.", "Energies are from the Fermi level, and states are counted down to −17 eV. A shell may have gaps between its marks, so its centre is a mean and needn't be a level. Weight in a distant band can pull a mark far out, and the centre too.", "Densities of states are of both spins, and are converged to about 5%, except beside narrow peaks and in dips. Those at the Fermi level are averaged over about 0.1 eV, so beside a steep edge they take in its tail.", "The rest of the states lies in shells that aren't named, such as most elements' outer s, or in no orbital, as between the atoms. Most metals' empty p shells aren't projected on, so their neighbours' counts and shares take in part of that weight.", "These states are calculated without spin–orbit coupling, which would split Hf 5d.", "The remaining notes are on the crystal's structure and ground state.", "A crystal with this formula and space group has been made, but this one began from another, predicted structure, and needn't have the same arrangement of atoms."], "structure": {"cell": {"a": 4.223, "c": 6.431}, "sites": [["Hf", "2b", 0, 0, 0.25], ["Zn", "4f", "1/3", "2/3", 0.0304]], "relaxed_in": "r²SCAN", "starting_structure": "a calculated one from the Alexandria database"}, "values": {"filled_shells": {"Hf 5d": {"electrons_per_atom": 3.7, "centre_eV": -1.91, "lower_mark_eV": -6.0, "upper_mark_eV": -0.3}, "Zn 3d": {"electrons_per_atom": 9.9, "centre_eV": -7.27, "lower_mark_eV": -7.8, "upper_mark_eV": -6.7}}, "states_at_the_fermi_level_per_eV_per_atom": 0.22, "mean_states_per_eV_per_atom_in_ranges_from_the_fermi_level": {"−1.5 to 0 eV": 0.65, "−0.3 to 0 eV": 0.48, "0 to 0.3 eV": 0.27, "0 to 1.5 eV": 0.32}, "shares_at_the_fermi_level_percent": {"Hf 5d": 73, "Zn 3d": 3, "the rest": 24}, "states_at_the_fermi_level_per_eV_per_atom_of_its_element": {"Hf 5d": 0.47, "Zn 3d": 0.01}}, "ground_state": {"method": "r²SCAN", "program": "our DFT code", "energy_above_hull_meV_per_atom": 0, "magnetic_order": "none"}, "notes_on_the_results": {"notes": ["Within 1.5 eV of the Fermi level the density of states, per eV and atom and averaged over about 0.1 eV, is highest (0.96) at −0.35 eV. It stays above half of that from −1.83 to −0.18 eV, which reaches beyond those 1.5 eV. Within 1.5 eV of the Fermi level it is lowest (0.22) at the Fermi level."]}, "run_times": {"this_property": ["Our DFT code, r²SCAN single point with density of states (6 atoms, 600 k-points, 3,240-point k-mesh for the density of states): 49 s on 4 vCPUs (Intel Xeon)."]}}